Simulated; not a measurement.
{"material": "amorphous Sb₄₈Te₅₂", "family": "infrared chalcogenide glasses", "design": {"base": "Te", "second": "Sb", "second_percent": 48, "third": null, "third_percent": 0, "fourth": null, "fourth_percent": 0}, "nominal_atomic_percent": {"Sb": 48.0, "Te": 52.0}, "method": "A learned potential (a NEP) cooled 6 melts of about 100 atoms (starting temperature 1200 K) at 2.1 to 6.3 K/ps, under 0.3 GPa, and another, PET-MAD, annealed them. r²SCAN+rVV10 then relaxed each glass's atoms and volume at 0 K. The melts were cooled under a load, which was chosen to bring six trial glasses near their measured densities. So fast a quench leaves more disorder than a real glass has, and the composition may really crystallise or unmix. The cells were relaxed in r²SCAN+rVV10 at one k-point, without spin, first by VASP and then more tightly by our DFT code, which moved a cell's atoms by up to 1.29 Å. The density, the neighbours, the spectrum and HSE06's levels are our DFT code's, of the cells as it left them. The moduli, the formation energy and any dielectric constant are VASP's, of the cells as VASP had left them. A cell counts as relaxed if no force is over 0.15 eV/Å. A learned potential proposes how the ions follow a strain or a field, and directions in which it slides are pinned. That can leave one cell's modulus a fifth too high. The moduli are Voigt's averages, an upper bound. Neighbours are counted within 0.4 Å of the sum of their covalent radii but not across four-membered rings, and their means are over the atoms. The mean bond length averages each kind of bond's median. The formation energy is from the elements' crystals and molecules, whose runs had their own cutoff and k-meshes, with no correction. The electrons' responses are plain r²SCAN's. The spectrum is our DFT code's, of independent electrons on a 2×2×2 mesh, with the empty bands raised by HSE06's shift. Tauc's line is fitted where α is 100,000 to 400,000 per cm. The index is at 1550 nm, from that spectrum alone. The index leaves out the defects' absorption, below the Tauc gap or under 0.25 eV in r²SCAN. A nearly gapless cell's index can be a fifth from the others'. In plain r²SCAN the mean gap of the cells is 0.43 eV at Γ, but 0.27 eV on the spectrum's mesh, so a gap at Γ can overstate a cell's band gap.", "check_against_measurements": {"summary": "Against measurements on chalcogenide films and glasses, this method's mean error, and its root-mean-square error in a change, were: density 3% low and 4% (32 cases, and 1 with no value); Young's modulus 14% low and 20% (32 cases); index 7% high and 11% (18 cases); dielectric constant κ 4% high and 24% (8 cases, and 2 with no value); Tauc gap 22% low and 29% (27 cases). Over amorphous materials of all sorts, they were 1% high and 2% for 50 bond lengths, and 1% high and 13% for 53 coordination numbers. Between like materials the Tauc gap did no better than predicting no change. There were too few cases to judge dielectric constant κ. No formation energy or thermal conductivity was compared. The check didn't have our DFT code's relaxation, spectra and levels, so the errors with those are untested.", "properties": {"density": {"bar": "met", "least_change_taken_as_resolved": "10%"}, "Young's modulus": {"bar": "missed, with an error in a change of 20%, against a bar of 13% and 44% for predicting no change", "least_change_taken_as_resolved": "22%"}, "refractive index": {"bar": "missed, with an error in a change of 11%, against a bar of 3.5% and 22% for predicting no change", "least_change_taken_as_resolved": "13%"}, "mean bond length": {"bar": "missed, with an error in a change of 2.7% among films, against a bar of 2% and 22% for predicting no change", "least_change_taken_as_resolved": "4%"}, "mean coordination number": {"bar": "missed, with an error in a change of 13% (15% among films), against a bar of 10% and 69% for predicting no change", "least_change_taken_as_resolved": "17%"}}, "failed": {"Tauc gap, between like materials": "an error in a change of 29%, against a bar of 9% and 24% for predicting no change"}}, "caution": "Some of these results are doubtful; see the notes after them.", "density_g_per_cm3": {"mean": 5.865, "standard_error": 0.035, "cells": 5}, "youngs_modulus_gpa": null, "refractive_index": null, "tauc_gap_ev": {"mean": 0.583, "standard_error": 0.054, "cells": 5}, "mean_coordination": {"mean": 2.728, "standard_error": 0.04, "cells": 5}, "mean_bond_length_angstrom": {"mean": 2.891, "standard_error": 0.005, "cells": 5}, "formation_energy_ev_per_atom": {"mean": 0.025, "standard_error": 0.002, "cells": 5}, "reuss_lower_bound_on_youngs_modulus_gpa": null, "neighbours": {"Sb": {"Sb": {"number": 0.958, "median_distance_angstrom": 2.924}, "Te": {"number": 2.321, "median_distance_angstrom": 2.884}}, "Te": {"Sb": {"number": 2.142, "median_distance_angstrom": 2.884}, "Te": {"number": 0.077, "median_distance_angstrom": 2.897}}}, "spectrum": {"note": "Near and below the gap it includes the defect states that so fast a quench leaves. There one cell's transition can dominate, and so coarse a mesh can exaggerate it.", "photon_energy_ev": [0.1, 0.6, 1.1, 1.6, 2.1, 2.6, 3.1, 3.6], "epsilon_2": [0.0, 4.355, 11.23, 19.288, 23.697, 23.316, 19.59, 15.532]}, "each_cells_hse06_gap_between_levels_at_gamma_ev": [0.517, 0.704, 0.695, 0.704, 0.473], "hse06_shift_of_the_spectrum_ev": 0.235, "each_cells_refractive_index": [null, 4.914, 5.637, 4.979, 4.864], "notes_on_the_results": {"why_null": "Values of refractive_index and each_cells_refractive_index that aren't known to be sound are left out. Values of youngs_modulus_gpa and reuss_lower_bound_on_youngs_modulus_gpa that aren't known to be sound are left out.", "remarks": ["5 of the 6 melts showed Bragg peaks at first, and ended amorphous only when cooled again, faster.", "1 of the 6 melts ended with crystallites or stacked layers, and is left out.", "Cell 1 gave no response to a field. As VASP had left it, its gap in r²SCAN is under 0.25 eV on the spectrum's finer mesh, which is too narrow for a finite field, and its response is left out.", "Cell 2 gave no response to a field. As VASP had left it, its gap in r²SCAN is under 0.25 eV on the spectrum's finer mesh, which is too narrow for a finite field, and its response is left out.", "Cell 3 gave no response to a field. The electrons didn't reach self-consistency.", "HSE06's highest filled and lowest empty levels at Γ may be a defect's.", "HSE06's shift is how much further apart it puts the six levels on each side of the gap, on average, than r²SCAN does.", "Tauc's line is fitted to the cells' mean r²SCAN spectrum of independent electrons, raised by HSE06's shift, where α is 100,000 to 400,000 cm⁻¹.", "The cells that have a spectrum have a mean density of 5.865 g/cm³."]}, "run_times": ["melt and quench on a learned NEP in LAMMPS, and an anneal on PET-MAD-S 1.6, 6 runs (100 atoms): 1,393 to 1,902 s each on 4 vCPUs (AMD EPYC).", "r²SCAN+rVV10 relaxation in our DFT code, 5 runs (100 atoms): 92 to 424 s each on 8 vCPUs (AMD EPYC).", "r²SCAN optical spectrum and HSE06 levels in our DFT code, 5 runs (100 atoms): 138 to 395 s each on 16 vCPUs (AMD EPYC, Intel Xeon)."]}